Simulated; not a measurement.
{"formula": "Sr4MgGa2", "space_group": "R-3m", "property": "orbital make-up of the electronic states", "method": {"name": "r²SCAN, with Löwdin's projections of the states", "program": "our DFT code", "known_error": "In our tests on 61 crystals, our DFT code and VASP agreed within 0.05 eV on a centre and 1 point on a share nine times in ten, but another choice of orbitals often changes a share by 10 to 60% of itself, and typically moves a centre by 0.1 eV, or by 0.3 for an early metal's d and 0.7 for a metal's p."}, "notes": ["Our DFT code projects the states on free atoms' orbitals, made orthogonal by Löwdin's method, and our own script averages over energy, so counts and shares are approximate.", "A shell's centre is the mean energy of the middle 80% of its filled states, over all its element's atoms, and its marks are the means around their 10% and 90% points. Its count includes its share of the bonds, so a formally empty shell has one too.", "Energies are from the Fermi level, and states are counted down to −17 eV. A shell may have gaps between its marks, so its centre is a mean and needn't be a level. Weight in a distant band can pull a mark far out, and the centre too.", "Densities of states are of both spins, and are converged to about 5%, except beside narrow peaks and in dips. Those at the Fermi level are averaged over about 0.1 eV, so beside a steep edge they take in its tail.", "The rest of the states lies in shells that aren't named, such as most elements' outer s, or in no orbital, as between the atoms. Most metals' empty p shells aren't projected on, so their neighbours' counts and shares take in part of that weight.", "The empty d shell of Sr is projected on for the shares, and not for the counts.", "The d shell of Sr is wide enough to take in part of the neighbours' states, so its weight at the Fermi level can be too high."], "caution": "The crystal's structure or ground state is in some doubt; see the notes after the results.", "values": {"filled_shells": {"Ga 4s": {"electrons_per_atom": 1.7, "centre_eV": -5.55, "lower_mark_eV": -6.0, "upper_mark_eV": -3.9}, "Ga 4p": {"electrons_per_atom": 3.5, "centre_eV": -0.81, "lower_mark_eV": -2.2, "upper_mark_eV": -0.1}}, "states_at_the_fermi_level_per_eV_per_atom": 0.68, "mean_states_per_eV_per_atom_in_ranges_from_the_fermi_level": {"−1.5 to 0 eV": 0.77, "−0.3 to 0 eV": 1.03, "0 to 0.3 eV": 0.49, "0 to 1.5 eV": 0.51}, "shares_at_the_fermi_level_percent": {"Ga 4p": 51, "Sr 4d": 40, "the rest": 8}, "states_at_the_fermi_level_per_eV_per_atom_of_its_element": {"Sr 4d": 0.48, "Ga 4s": 0.009, "Ga 4p": 1.23}}, "structure": {"cell": {"a": 5.571, "c": 27.175}, "sites": [["Sr", "6c", 0, 0, 0.1282], ["Sr", "6c", 0, 0, 0.3802], ["Mg", "3a", 0, 0, 0], ["Ga", "6c", 0, 0, 0.2557]], "relaxed_in": "r²SCAN", "starting_structure": "a calculated one from the Alexandria database"}, "ground_state": {"method": "r²SCAN", "program": "our DFT code", "energy_above_hull_meV_per_atom": 79, "magnetic_order": "ferromagnetic", "kind_of_order_is_decided_in_this_method": false}, "notes_on_the_results": {"notes": ["Within 1.5 eV of the Fermi level the density of states, per eV and atom and averaged over about 0.1 eV, is highest (1.31) at −0.60 eV. It stays above half of that from −0.88 to +0.03 eV. Within 1.5 eV of the Fermi level it is lowest (0.24) at −1.45 eV.", "The remaining notes are on the crystal's structure and ground state.", "The magnetic order is undecided, since the lowest states are too close to rank with confidence. DFT often gives a metal weak moments that the real one lacks, so this one's may not be real."]}, "run_times": {"this_property": ["Our DFT code, r²SCAN single point with density of states, 2 runs (7 atoms, 8×8×8 k-mesh, 14×14×14 k-mesh for the density of states, spin-polarised): 47 to 60 s each on 16 vCPUs (AMD EPYC).", "Of these, the runs added for the analysis of the shells (methods run: r²SCAN) used 13 vCPU-minutes.", "Of these, the runs added for the analysis of the Fermi level (methods run: r²SCAN) used 16 vCPU-minutes.", "A calculation may also rest on runs that weren't added for it."]}}